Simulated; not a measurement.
{"material": "amorphous HfO₂ on InAlAs₂", "family": "amorphous insulators on silicon, germanium and other cubic channels", "design": {"channel": "InAlAs2", "host": "Hf", "guest": null, "share": 0.5, "nitrogen": 0}, "what": "one periodic stack of amorphous HfO₂ and InAlAs₂(001), with two interfaces", "formula": "Al24Hf46In24As40O104", "method": "A stack is periodic, with two abrupt interfaces on InAlAs₂(001), and has no native oxide, interlayer, hydrogen or fixed charge. Both of the channel's faces end in Al and In. The insulator has just enough extra anions to take the electrons of the faces' cut bonds. The channel is an unstrained, ordered cell of eight atoms, and not a random alloy. The insulator was melted and quenched between the faces by the learned potential PET-MAD, with every mass set to 25 u, under restraints that keep the channel whole, its back bonds free of anions, the anions apart and the film unpolarised. Then r²SCAN relaxed it for up to about eight steps at one k-point, with the channel's inner planes held, and lined up the two sides by the potentials at their atoms. The insulator's edges are medians over 6 cells of the glass alone, which PET-MAD quenched and r²SCAN relaxed. They are from PBE0 with 1/ε∞ of exact exchange, in one snapshot of PET-MAD's zero-point and 300 K vibrations. The channel's edges are HSE06's at r²SCAN's lattice, with the valence edge raised as spin–orbit coupling raises r²SCAN's. The code is our DFT code, but for the channel's lattice and spin–orbit shift and the glass's ε∞, which are VASP's.", "check_against_measurements": {"summary": "This method failed its check, against internal photoemission from one group on 12 channels and photoemission from seven groups on silicon. Between channels, a change in the insulator's conduction edge over the channel's valence edge was 0.68 eV off (root mean square), where 0.5 was allowed and predicting no change gives 0.70. A change of insulator was 0.69 eV off for electrons, against 0.64, and 0.87 for holes, against 0.92. Without silica, both were about twice as far off as predicting no change. Against internal photoemission, the conduction edges of insulators other than silica lay 0.5 eV too low on silicon, on average, and 0.5 eV too high on germanium. Barriers for holes were 0.7 eV too high on average, and Al₂O₃'s and HfO₂'s on silicon 0.9 to 2.3 eV too high. Nine of the alloy channels weren't compared, SiGe among them. The channel's gap, which the barrier for electrons subtracts, is unchecked, as are the density, the permittivity and the bonds.", "properties": {}}, "caveats": ["The potential feels no long-range field, and it sets where the ions near the interface end up, and so the interface's dipole. Melting eight pairs again in r²SCAN moved their mean barriers by up to 0.7 eV, and the standard errors leave that out.", "A stack has a gap if r²SCAN gives it over 0.3 eV at its one k-point. The others are averaged in, and the mean is unsound if they are the majority.", "By our own rule, a cell is partly crystallised if its cations' strongest Bragg peak is over half a perfect crystal's. Glassy ones have 0.15 to 0.4 of it, and some lie between.", "The hybrid's gaps of these glasses can miss those of real films by about 2 eV either way. Silica's is 9.9 eV against a measured 8.9 (Afanas'ev and Stesmans, 2000)."], "this_stack": {"electron_barrier_ev": 1.432, "hole_barrier_ev": 3.44, "r2scan_gap_at_one_k_point_ev": 1.927}, "mean_of_all_stacks": {"electron_barrier_ev": 1.93, "hole_barrier_ev": 2.941, "percent_with_a_gap": 100.0}, "partly_crystallised": false, "strongest_bragg_peak_of_the_cations": 0.236, "mean_atom_of_the_channel_faces": {"bonds_to_insulator_anions": 2.25, "bonds_to_insulator_cations": 0.125, "bonds_along_the_face": 0.0, "share_with_under_four_bonds": 0.0}, "largest_force_left_ev_angstrom": 0.124, "quench_ps": 13.8, "structure_from_learned_potential": {"lattice_angstrom": [[11.771, 0.0, 0.0], [0.0, 11.771, 0.0], [0.0, 0.0, 31.199]], "sites_fractional": [["Al", 0.0557, 0.9874, 0.4822], ["In", 0.2288, 0.2285, 0.4633], ["Al", 0.0159, 0.5717, 0.4909], ["In", 0.2596, 0.7663, 0.459], ["Al", 0.4755, 0.9735, 0.4769], ["In", 0.7702, 0.229, 0.4785], ["Al", 0.5196, 0.5342, 0.4838], ["In", 0.7288, 0.7541, 0.4656], ["As", 0.1044, 0.3835, 0.4271], ["As", 0.3982, 0.1254, 0.4268], ["As", 0.1116, 0.8801, 0.4164], ["As", 0.4035, 0.6269, 0.4241], ["As", 0.6136, 0.3694, 0.4364], ["As", 0.9047, 0.1161, 0.4279], ["As", 0.6025, 0.8855, 0.4221], ["As", 0.8894, 0.6293, 0.4291], ["Al", 0.0007, 0.2527, 0.3788], ["In", 0.2582, 0.0085, 0.3765], ["Al", 0.9967, 0.7475, 0.3761], ["In", 0.2513, 0.4963, 0.3798], ["Al", 0.5065, 0.2562, 0.3806], ["In", 0.7582, 0.01, 0.3787], ["Al", 0.5016, 0.7514, 0.3749], ["In", 0.7475, 0.4917, 0.383], ["As", 0.1142, 0.125, 0.3301], ["As", 0.3858, 0.375, 0.3301], ["As", 0.1142, 0.625, 0.3301], ["As", 0.3858, 0.875, 0.3301], ["As", 0.6142, 0.125, 0.3301], ["As", 0.8858, 0.375, 0.3301], ["As", 0.6142, 0.625, 0.3301], ["As", 0.8858, 0.875, 0.3301], ["Al", 0.0, 0.0, 0.283], ["In", 0.25, 0.25, 0.283], ["Al", 0.0, 0.5, 0.283], ["In", 0.25, 0.75, 0.283], ["Al", 0.5, 0.0, 0.283], ["In", 0.75, 0.25, 0.283], ["Al", 0.5, 0.5, 0.283], ["In", 0.75, 0.75, 0.283], ["As", 0.1142, 0.375, 0.2358], ["As", 0.3858, 0.125, 0.2358], ["As", 0.1142, 0.875, 0.2358], ["As", 0.3858, 0.625, 0.2358], ["As", 0.6142, 0.375, 0.2358], ["As", 0.8858, 0.125, 0.2358], ["As", 0.6142, 0.875, 0.2358], ["As", 0.8858, 0.625, 0.2358], ["Al", 0.0, 0.25, 0.1886], ["In", 0.25, 0.0, 0.1886], ["Al", 0.0, 0.75, 0.1886], ["In", 0.25, 0.5, 0.1886], ["Al", 0.5, 0.25, 0.1886], ["In", 0.75, 0.0, 0.1886], ["Al", 0.5, 0.75, 0.1886], ["In", 0.75, 0.5, 0.1886], ["As", 0.1142, 0.125, 0.1415], ["As", 0.3858, 0.375, 0.1415], ["As", 0.1142, 0.625, 0.1415], ["As", 0.3858, 0.875, 0.1415], ["As", 0.6142, 0.125, 0.1415], ["As", 0.8858, 0.375, 0.1415], ["As", 0.6142, 0.625, 0.1415], ["As", 0.8858, 0.875, 0.1415], ["Al", 0.9938, 0.0052, 0.0954], ["In", 0.245, 0.2566, 0.0925], ["Al", 0.006, 0.4924, 0.0951], ["In", 0.2506, 0.7499, 0.0955], ["Al", 0.5014, 0.9986, 0.0923], ["In", 0.7469, 0.248, 0.0926], ["Al", 0.4985, 0.5013, 0.0945], ["In", 0.7464, 0.7494, 0.0934], ["As", 0.1003, 0.367, 0.0427], ["As", 0.3832, 0.1271, 0.048], ["As", 0.1075, 0.8763, 0.0529], ["As", 0.3806, 0.6224, 0.0477], ["As", 0.6089, 0.3776, 0.0468], ["As", 0.877, 0.1149, 0.0438], ["As", 0.6095, 0.8653, 0.0422], ["As", 0.884, 0.6124, 0.0511], ["Al", 0.974, 0.23, 0.9877], ["In", 0.2339, 0.0058, 0.0069], ["Al", 0.0049, 0.7379, 0.0096], ["In", 0.2253, 0.516, 0.0031], ["Al", 0.4975, 0.2504, 0.9996], ["In", 0.7758, 0.9563, 0.9977], ["Al", 0.4623, 0.7635, 0.997], ["In", 0.7718, 0.4718, 0.0027], ["O", 0.334, 0.1611, 0.8068], ["O", 0.7408, 0.1806, 0.6774], ["Hf", 0.458, 0.285, 0.8157], ["Hf", 0.249, 0.9776, 0.5425], ["Hf", 0.4049, 0.355, 0.6805], ["O", 0.5109, 0.0623, 0.6817], ["O", 0.0853, 0.2865, 0.7194], ["Hf", 0.9131, 0.7957, 0.9157], ["O", 0.8272, 0.2655, 0.5962], ["Hf", 0.6826, 0.9814, 0.56], ["Hf", 0.8388, 0.0618, 0.8873], ["O", 0.6119, 0.9982, 0.8582], ["O", 0.7938, 0.8765, 0.6899], ["O", 0.6001, 0.6537, 0.5898], ["Hf", 0.2176, 0.6787, 0.8033], ["O", 0.5881, 0.7193, 0.8518], ["O", 0.9741, 0.9171, 0.775], ["O", 0.993, 0.3842, 0.8794], ["O", 0.7308, 0.4703, 0.9369], ["Hf", 0.8803, 0.7967, 0.8091], ["O", 0.2874, 0.0263, 0.7346], ["Hf", 0.9466, 0.3574, 0.7443], ["Hf", 0.9521, 0.0824, 0.7948], ["O", 0.9621, 0.6154, 0.9091], ["O", 0.4027, 0.3202, 0.9646], ["O", 0.5257, 0.9085, 0.9262], ["Hf", 0.95, 0.542, 0.8478], ["O", 0.9983, 0.0998, 0.8553], ["Hf", 0.7027, 0.7663, 0.7331], ["O", 0.0369, 0.2528, 0.5755], ["O", 0.5113, 0.2879, 0.6305], ["O", 0.9326, 0.1872, 0.9294], ["O", 0.5834, 0.8609, 0.7013], ["O", 0.4016, 0.0901, 0.9254], ["O", 0.1679, 0.6251, 0.7436], ["O", 0.6226, 0.1044, 0.6105], ["O", 0.7739, 0.11, 0.5385], ["O", 0.8177, 0.7192, 0.615], ["O", 0.8266, 0.8782, 0.8664], ["O", 0.7614, 0.3891, 0.7465], ["O", 0.1593, 0.6324, 0.4945], ["Hf", 0.44, 0.121, 0.6246], ["O", 0.7984, 0.4536, 0.8608], ["Hf", 0.7418, 0.6586, 0.5566], ["O", 0.0678, 0.9077, 0.6804], ["O", 0.3492, 0.1066, 0.569], ["O", 0.7358, 0.2023, 0.8952], ["Hf", 0.6367, 0.4892, 0.7158], ["O", 0.355, 0.9318, 0.8584], ["O", 0.3612, 0.8681, 0.9869], ["Hf", 0.689, 0.2797, 0.631], ["O", 0.6167, 0.6277, 0.7604], ["O", 0.1327, 0.0616, 0.5841], ["Hf", 0.337, 0.9906, 0.8021], ["O", 0.2524, 0.8359, 0.579], ["O", 0.2311, 0.4013, 0.5934], ["O", 0.3725, 0.6573, 0.7662], ["O", 0.5044, 0.2289, 0.875], ["Hf", 0.1574, 0.3652, 0.8579], ["O", 0.9556, 0.6882, 0.6794], ["O", 0.5936, 0.1678, 0.9715], ["O", 0.1138, 0.0776, 0.77], ["O", 0.2077, 0.6758, 0.6551], ["O", 0.3498, 0.6291, 0.844], ["Hf", 0.6785, 0.008, 0.6699], ["O", 0.2921, 0.7402, 0.9125], ["O", 0.125, 0.8694, 0.5125], ["O", 0.9341, 0.4863, 0.7026], ["Hf", 0.4988, 0.6007, 0.8103], ["O", 0.961, 0.0167, 0.5228], ["O", 0.1737, 0.0772, 0.4937], ["Hf", 0.9942, 0.6194, 0.7382], ["O", 0.3397, 0.9668, 0.6457], ["O", 0.6976, 0.0513, 0.7361], ["Hf", 0.083, 0.0897, 0.9195], ["Hf", 0.9335, 0.1052, 0.5724], ["O", 0.2181, 0.85, 0.7923], ["Hf", 0.5778, 0.0959, 0.9157], ["Hf", 0.1391, 0.9252, 0.7393], ["Hf", 0.4146, 0.9231, 0.7018], ["O", 0.6436, 0.6105, 0.5025], ["O", 0.186, 0.2303, 0.8991], ["O", 0.5716, 0.3251, 0.7105], ["Hf", 0.8535, 0.5612, 0.6456], ["O", 0.9015, 0.8131, 0.98], ["O", 0.4797, 0.9511, 0.7728], ["Hf", 0.639, 0.0113, 0.7946], ["O", 0.5072, 0.4376, 0.7947], ["Hf", 0.3582, 0.2493, 0.9112], ["Hf", 0.1624, 0.5224, 0.6291], ["Hf", 0.9265, 0.3889, 0.5628], ["Hf", 0.5877, 0.7403, 0.6418], ["O", 0.9569, 0.9702, 0.9232], ["Hf", 0.2381, 0.4743, 0.5314], ["O", 0.5898, 0.1886, 0.79], ["O", 0.1328, 0.3021, 0.8021], ["O", 0.0509, 0.8047, 0.6069], ["O", 0.3323, 0.3611, 0.8584], ["O", 0.3522, 0.2957, 0.7364], ["Hf", 0.6991, 0.5786, 0.8876], ["O", 0.4308, 0.7435, 0.6669], ["O", 0.6929, 0.6435, 0.6825], ["O", 0.7368, 0.8237, 0.5334], ["O", 0.4922, 0.6751, 0.9527], ["O", 0.2713, 0.4747, 0.6777], ["O", 0.2655, 0.8246, 0.7082], ["O", 0.1384, 0.5493, 0.8541], ["O", 0.9761, 0.4834, 0.7848], ["Hf", 0.2096, 0.2236, 0.5827], ["O", 0.0278, 0.6935, 0.8043], ["O", 0.2036, 0.9817, 0.9389], ["Hf", 0.9165, 0.8415, 0.6457], ["O", 0.2487, 0.2983, 0.5255], ["O", 0.6307, 0.892, 0.6189], ["Hf", 0.645, 0.845, 0.8887], ["O", 0.1961, 0.6052, 0.5745], ["O", 0.5364, 0.527, 0.8766], ["O", 0.9985, 0.4899, 0.621], ["O", 0.8514, 0.7025, 0.755], ["O", 0.74, 0.7257, 0.9205], ["O", 0.3089, 0.2259, 0.6426], ["O", 0.7982, 0.06, 0.8209], ["O", 0.0712, 0.7926, 0.8915], ["O", 0.3976, 0.5037, 0.5141], ["Hf", 0.1, 0.7367, 0.5505], ["O", 0.8231, 0.6602, 0.8436], ["O", 0.726, 0.4362, 0.6597], ["Hf", 0.35, 0.9062, 0.9215], ["O", 0.8862, 0.3508, 0.9752], ["Hf", 0.136, 0.6516, 0.9151], ["O", 0.7274, 0.9884, 0.9318], ["O", 0.8487, 0.3554, 0.5112], ["O", 0.8575, 0.991, 0.6144], ["O", 0.3531, 0.9033, 0.4948], ["O", 0.951, 0.6663, 0.5308], ["Hf", 0.2041, 0.8444, 0.6409], ["Hf", 0.3279, 0.6338, 0.7023], ["O", 0.4729, 0.5183, 0.6948], ["O", 0.0987, 0.1457, 0.9801], ["O", 0.5576, 0.0023, 0.5216], ["O", 0.7186, 0.8544, 0.7884], ["Hf", 0.2091, 0.2182, 0.7537], ["O", 0.0561, 0.4582, 0.5255], ["O", 0.8081, 0.5133, 0.5829], ["Hf", 0.3998, 0.6018, 0.9085], ["Hf", 0.6951, 0.2295, 0.7393], ["Hf", 0.8367, 0.3382, 0.9111], ["O", 0.8756, 0.2064, 0.7604], ["O", 0.1072, 0.6609, 0.9793], ["O", 0.2632, 0.5222, 0.9338]]}, "structure_after_r2scan": {"lattice_angstrom": [[11.771, 0.0, 0.0], [0.0, 11.771, 0.0], [0.0, 0.0, 31.199]], "sites_fractional": [["Al", 0.0507, 0.9913, 0.4802], ["In", 0.2266, 0.2317, 0.4623], ["Al", 0.0137, 0.5754, 0.4898], ["In", 0.2603, 0.7671, 0.4577], ["Al", 0.4741, 0.9777, 0.476], ["In", 0.7701, 0.2332, 0.4776], ["Al", 0.5173, 0.537, 0.4827], ["In", 0.727, 0.7573, 0.4645], ["As", 0.1023, 0.3856, 0.4264], ["As", 0.3964, 0.1297, 0.4269], ["As", 0.1115, 0.8804, 0.4158], ["As", 0.4031, 0.6281, 0.4233], ["As", 0.6126, 0.3694, 0.4363], ["As", 0.9062, 0.1186, 0.4278], ["As", 0.601, 0.8878, 0.4215], ["As", 0.8869, 0.6338, 0.4284], ["Al", 0.0016, 0.2532, 0.378], ["In", 0.2589, 0.0094, 0.3766], ["Al", 0.9972, 0.7484, 0.3756], ["In", 0.2508, 0.4968, 0.3797], ["Al", 0.5066, 0.2566, 0.3799], ["In", 0.7592, 0.0107, 0.3789], ["Al", 0.5022, 0.7524, 0.3745], ["In", 0.7477, 0.4923, 0.3831], ["As", 0.1142, 0.125, 0.3301], ["As", 0.3858, 0.375, 0.3301], ["As", 0.1142, 0.625, 0.3301], ["As", 0.3858, 0.875, 0.3301], ["As", 0.6142, 0.125, 0.3301], ["As", 0.8858, 0.375, 0.3301], ["As", 0.6142, 0.625, 0.3301], ["As", 0.8858, 0.875, 0.3301], ["Al", 0.0, 0.0, 0.283], ["In", 0.25, 0.25, 0.283], ["Al", 0.0, 0.5, 0.283], ["In", 0.25, 0.75, 0.283], ["Al", 0.5, 0.0, 0.283], ["In", 0.75, 0.25, 0.283], ["Al", 0.5, 0.5, 0.283], ["In", 0.75, 0.75, 0.283], ["As", 0.1142, 0.375, 0.2358], ["As", 0.3858, 0.125, 0.2358], ["As", 0.1142, 0.875, 0.2358], ["As", 0.3858, 0.625, 0.2358], ["As", 0.6142, 0.375, 0.2358], ["As", 0.8858, 0.125, 0.2358], ["As", 0.6142, 0.875, 0.2358], ["As", 0.8858, 0.625, 0.2358], ["Al", 0.0, 0.25, 0.1886], ["In", 0.25, 0.0, 0.1886], ["Al", 0.0, 0.75, 0.1886], ["In", 0.25, 0.5, 0.1886], ["Al", 0.5, 0.25, 0.1886], ["In", 0.75, 0.0, 0.1886], ["Al", 0.5, 0.75, 0.1886], ["In", 0.75, 0.5, 0.1886], ["As", 0.1142, 0.125, 0.1415], ["As", 0.3858, 0.375, 0.1415], ["As", 0.1142, 0.625, 0.1415], ["As", 0.3858, 0.875, 0.1415], ["As", 0.6142, 0.125, 0.1415], ["As", 0.8858, 0.375, 0.1415], ["As", 0.6142, 0.625, 0.1415], ["As", 0.8858, 0.875, 0.1415], ["Al", 0.9947, 0.005, 0.095], ["In", 0.246, 0.2553, 0.0928], ["Al", 0.0055, 0.4935, 0.0946], ["In", 0.2515, 0.7491, 0.0953], ["Al", 0.5018, 0.998, 0.0922], ["In", 0.7476, 0.2481, 0.0928], ["Al", 0.4983, 0.502, 0.0946], ["In", 0.7457, 0.7509, 0.0937], ["As", 0.1012, 0.3664, 0.0422], ["As", 0.3856, 0.1286, 0.0475], ["As", 0.1113, 0.8782, 0.0522], ["As", 0.382, 0.6227, 0.0461], ["As", 0.6125, 0.3815, 0.0469], ["As", 0.879, 0.1178, 0.0435], ["As", 0.6105, 0.8655, 0.041], ["As", 0.886, 0.6173, 0.0508], ["Al", 0.976, 0.2341, 0.9875], ["In", 0.2355, 0.0094, 0.0059], ["Al", 0.0076, 0.7417, 0.0092], ["In", 0.2286, 0.5128, 0.0018], ["Al", 0.4986, 0.2567, 0.0007], ["In", 0.7784, 0.9589, 0.9978], ["Al", 0.4634, 0.7628, 0.9955], ["In", 0.7747, 0.4762, 0.0029], ["O", 0.3403, 0.1709, 0.8055], ["O", 0.7375, 0.1877, 0.6761], ["Hf", 0.463, 0.2907, 0.8192], ["Hf", 0.2453, 0.9812, 0.5401], ["Hf", 0.403, 0.3619, 0.6769], ["O", 0.5088, 0.0675, 0.6794], ["O", 0.0828, 0.3064, 0.7224], ["Hf", 0.9152, 0.805, 0.9152], ["O", 0.8248, 0.2718, 0.5953], ["Hf", 0.6823, 0.9864, 0.5585], ["Hf", 0.8395, 0.0694, 0.8858], ["O", 0.6208, 0.0071, 0.8583], ["O", 0.7912, 0.8832, 0.6887], ["O", 0.5999, 0.6584, 0.589], ["Hf", 0.2184, 0.6869, 0.8015], ["O", 0.589, 0.7263, 0.8497], ["O", 0.978, 0.9266, 0.7752], ["O", 0.9986, 0.3947, 0.88], ["O", 0.7353, 0.4779, 0.9364], ["Hf", 0.8813, 0.8047, 0.8078], ["O", 0.2905, 0.0285, 0.7344], ["Hf", 0.9366, 0.3696, 0.7428], ["Hf", 0.9535, 0.0925, 0.7933], ["O", 0.963, 0.6243, 0.9074], ["O", 0.4006, 0.3275, 0.967], ["O", 0.5271, 0.9134, 0.9241], ["Hf", 0.9521, 0.5494, 0.8468], ["O", 0.0007, 0.1102, 0.8536], ["Hf", 0.7008, 0.7733, 0.7323], ["O", 0.034, 0.257, 0.5734], ["O", 0.5088, 0.2939, 0.6274], ["O", 0.9373, 0.1956, 0.9289], ["O", 0.5816, 0.8667, 0.7004], ["O", 0.4027, 0.0934, 0.9269], ["O", 0.167, 0.6329, 0.7418], ["O", 0.6217, 0.1112, 0.6087], ["O", 0.773, 0.1155, 0.537], ["O", 0.8157, 0.7266, 0.6136], ["O", 0.8279, 0.8844, 0.865], ["O", 0.7542, 0.3975, 0.7455], ["O", 0.158, 0.6351, 0.4932], ["Hf", 0.4383, 0.1259, 0.6218], ["O", 0.8018, 0.4593, 0.8602], ["Hf", 0.7401, 0.6638, 0.5548], ["O", 0.0666, 0.9166, 0.6792], ["O", 0.3454, 0.1103, 0.5669], ["O", 0.7412, 0.2106, 0.8944], ["Hf", 0.6332, 0.4963, 0.7134], ["O", 0.357, 0.9419, 0.8575], ["O", 0.3628, 0.8681, 0.9849], ["Hf", 0.6859, 0.2849, 0.6291], ["O", 0.6156, 0.6337, 0.7586], ["O", 0.1288, 0.0657, 0.5827], ["Hf", 0.3401, 0.9985, 0.8009], ["O", 0.2489, 0.8409, 0.5774], ["O", 0.2261, 0.4059, 0.5921], ["O", 0.3717, 0.6625, 0.7642], ["O", 0.5082, 0.2307, 0.8773], ["Hf", 0.1671, 0.3821, 0.8625], ["O", 0.9558, 0.6958, 0.6778], ["O", 0.5941, 0.1782, 0.9706], ["O", 0.1105, 0.0933, 0.7639], ["O", 0.2057, 0.6828, 0.6528], ["O", 0.3518, 0.6356, 0.8419], ["Hf", 0.6771, 0.0149, 0.6687], ["O", 0.2937, 0.7431, 0.9105], ["O", 0.1212, 0.874, 0.5109], ["O", 0.9263, 0.4966, 0.701], ["Hf", 0.4993, 0.6059, 0.8085], ["O", 0.9577, 0.0169, 0.5219], ["O", 0.1688, 0.081, 0.4921], ["Hf", 0.9933, 0.6276, 0.7367], ["O", 0.3378, 0.9725, 0.6439], ["O", 0.6942, 0.0588, 0.735], ["Hf", 0.0856, 0.0976, 0.9186], ["Hf", 0.9343, 0.1082, 0.5711], ["O", 0.2199, 0.858, 0.791], ["Hf", 0.5788, 0.0981, 0.9168], ["Hf", 0.1399, 0.9342, 0.738], ["Hf", 0.413, 0.9298, 0.6999], ["O", 0.6412, 0.6144, 0.5011], ["O", 0.1909, 0.2385, 0.9003], ["O", 0.5685, 0.331, 0.708], ["Hf", 0.8503, 0.5685, 0.6439], ["O", 0.906, 0.8189, 0.9791], ["O", 0.4833, 0.9575, 0.7733], ["Hf", 0.6407, 0.0195, 0.7942], ["O", 0.5035, 0.4419, 0.7938], ["Hf", 0.3612, 0.2535, 0.9138], ["Hf", 0.1592, 0.5289, 0.6274], ["Hf", 0.9237, 0.3937, 0.5619], ["Hf", 0.5867, 0.7469, 0.6402], ["O", 0.9588, 0.9787, 0.9211], ["Hf", 0.2356, 0.479, 0.5302], ["O", 0.5922, 0.1962, 0.7906], ["O", 0.1512, 0.3214, 0.8061], ["O", 0.0474, 0.8107, 0.6051], ["O", 0.3429, 0.3699, 0.8622], ["O", 0.3462, 0.2994, 0.7303], ["Hf", 0.7022, 0.5836, 0.8868], ["O", 0.4294, 0.7495, 0.665], ["O", 0.6926, 0.6511, 0.681], ["O", 0.7351, 0.8286, 0.5316], ["O", 0.491, 0.6757, 0.9503], ["O", 0.2707, 0.4825, 0.6748], ["O", 0.2633, 0.8311, 0.7061], ["O", 0.14, 0.5617, 0.8525], ["O", 0.9727, 0.4911, 0.7836], ["Hf", 0.2073, 0.2281, 0.5811], ["O", 0.0285, 0.7018, 0.802], ["O", 0.2047, 0.9866, 0.9373], ["Hf", 0.915, 0.8479, 0.6446], ["O", 0.246, 0.3025, 0.5241], ["O", 0.6284, 0.8988, 0.6175], ["Hf", 0.647, 0.8494, 0.887], ["O", 0.1943, 0.6103, 0.5731], ["O", 0.5398, 0.5329, 0.8743], ["O", 0.9955, 0.4953, 0.6199], ["O", 0.8523, 0.7137, 0.7529], ["O", 0.7423, 0.7323, 0.9187], ["O", 0.3078, 0.2311, 0.6393], ["O", 0.8016, 0.0666, 0.8191], ["O", 0.0731, 0.8007, 0.891], ["O", 0.3962, 0.5059, 0.5132], ["Hf", 0.0975, 0.7419, 0.549], ["O", 0.8246, 0.6663, 0.8415], ["O", 0.7227, 0.443, 0.6577], ["Hf", 0.3505, 0.9101, 0.9207], ["O", 0.8888, 0.3561, 0.9752], ["Hf", 0.1363, 0.6592, 0.9149], ["O", 0.7311, 0.9936, 0.9317], ["O", 0.8461, 0.3619, 0.5101], ["O", 0.8545, 0.9958, 0.613], ["O", 0.3521, 0.9061, 0.4937], ["O", 0.9491, 0.6703, 0.5296], ["Hf", 0.201, 0.8513, 0.6392], ["Hf", 0.3259, 0.6407, 0.7002], ["O", 0.4713, 0.5256, 0.6923], ["O", 0.0998, 0.1486, 0.9795], ["O", 0.556, 0.0064, 0.5209], ["O", 0.7195, 0.8627, 0.7871], ["Hf", 0.2073, 0.2366, 0.7555], ["O", 0.0539, 0.4622, 0.5245], ["O", 0.8058, 0.5193, 0.5815], ["Hf", 0.399, 0.6026, 0.906], ["Hf", 0.6906, 0.2366, 0.738], ["Hf", 0.8422, 0.3453, 0.911], ["O", 0.8717, 0.215, 0.7589], ["O", 0.1087, 0.6634, 0.9788], ["O", 0.2586, 0.5213, 0.93]]}, "definitions": "The barrier for holes is the channel's valence edge less the insulator's, and that for electrons is the insulator's conduction edge less the channel's. By our own rule, the glass's valence edge passes over one filled level for every 20 anions, which in oxides usually puts it 0.2 to 0.7 eV under the highest, and with nitrogen can put it further. Its conduction edge passes over up to as many empty levels that are spread over fewer than ten atoms.", "run_times": ["r²SCAN and HSE06 on the channel's crystal in our DFT code (8 atoms): 322 s on 16 vCPUs (Intel Xeon).", "melt, quench and vibrations of the glass with PET-MAD, 6 runs (99 atoms): 858 to 1,550 s each on 4 vCPUs (AMD EPYC, Intel Xeon).", "r²SCAN relaxation of the glass in our DFT code, 6 runs (99 atoms): 121 to 575 s each on 16 vCPUs (AMD EPYC, Intel Xeon).", "levels of the glass in our DFT code, once with HSE06 and twice with dielectric-dependent PBE0, 6 runs (99 atoms): 457 to 883 s each on 16 vCPUs (AMD EPYC, Intel Xeon).", "melt and quench of the insulator on the channel with PET-MAD, 10 runs (238 atoms): 552 to 1,368 s each on 16 vCPUs (AMD EPYC, Intel Xeon).", "r²SCAN relaxation of the stack in our DFT code, 10 runs (238 atoms): 371 to 813 s each on 16 vCPUs (AMD EPYC, Intel Xeon)."]}